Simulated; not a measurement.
{"property": "core-level binding energies and their shifts (XPS)", "surface": "α-quartz SiO₂(0001) with 9.7 geminal silanols per nm²", "species": "HCHO (formaldehyde), after a reaction on the surface. It has become CH3O2 (with OH from the slab, bonded to the surface's Si). Within the slab 1 Si–O bond opened.", "structure_from": "r²SCAN+rVV10 in our DFT code relaxed it, after a search with a learned potential. That search was for the whole adsorbate and met this product on the way, so other products may lie lower, and the barrier to it wasn't calculated. In that functional it lies at -0.84 eV from the clean slab and the free adsorbate.", "series": ["Core levels of the products of the adsorption of HCHO on hydroxylated SiO₂, changing its form and face"], "slab": "The slab was cut from the bulk crystal, with five planes of Si. Its lowest layers are held at the bulk's places, and their cut bonds are capped with OH. Its top was annealed with the learned potential PET-MAD-S 1.6, and r²SCAN+rVV10 then chose among several forms. Here its cell has 35 Si, 85 O, 30 H and C in all, on 1.44 nm², which makes 0.70 of the added species per nm².", "definition": "A binding energy is the energy that takes one electron out of that atom's core shell, with the other electrons relaxed and the nuclei held, as in the main line of an X-ray photoelectron spectrum (XPS). It counts from the clean face's vacuum level, with the substrate's own lines held where they are on the clean face, as spectra are aligned in practice. A measured spectrum counts from the sample's Fermi level, and so lies several eV lower, so it's the distances between the lines here, the substrate's included, that compare with one. A shift is this line less the other, so that a positive one is a higher binding energy. Its initial-state part is the change in the depth of the shell's Kohn–Sham level without a hole, and its final-state part is the rest, which is negative where the hole is better screened. Satellites, multiplets and vibrations are left out.", "method": "Plane-wave PAW DFT in VASP 6.6.1, in r²SCAN, HSE06 and PBEsol, all on that one structure, with a cutoff of 450 eV, real-space projectors, Gaussian smearing of 0.05 eV, the Γ point, and the Coulomb kernel cut off across the vacuum. The PAW files are Si_GW, O, H and C. Each energy is the difference of two self-consistent total energies, with and without the hole (ΔSCF). The hole is spherical and has no spin, and the rest of the core is frozen. The runs have no spin. The electron leaves the slab. Our own classical correction turns the thin slab, with a hole in every cell, into a thick solid with one hole. It treats the hole as a charge in a layered dielectric (after Komsa and Pasquarello, Phys. Rev. Lett. 110, 095505, 2013), whose permittivity is the slab's own answer to a field in r²SCAN. With a hole the bands' fillings are held, with few or no empty bands, so VASP's warnings of too few bands and of their order are expected. The energy is minimised until a step gains under 3 meV, or for at most 16 steps (twice, if those still gain over 30), in PBEsol from the ground state's orbitals, and then in each other functional from the last one's. That aims at the state which grows out of the ground state, though where the hole pulls an empty level down, electrons can drift into it. Charges are Bader's, from critic2, and count the hole's own. They're only a rough guide to a shift, since a hole makes its atom's basin swell, and the border between two atoms of one element moves easily. So a species' gain of Bader electrons overstates what the hole draws from the slab, most of all where its atom is bonded to the surface. A bond here is a distance within about 0.4 Å of the sum of two covalent radii.", "scale": "The calculation gives only differences, so each functional is made to match one measured line of each element, which no shift depends on: O 1s at 539.9 eV in H2O gas (as given by Ozaki et al., 2016); C 1s at 290.84 eV in CH4 gas (as given by Wang and Chong, 2025); Si 2p3/2 at 107.1 eV in SiH4 gas (our estimate from the 107.3 eV that Ozaki et al., 2016 give for Si 2p, which we take for the doublet's centre).", "known_errors": "Our lab check was on OH, water and small molecules on oxides, half of them on TiO₂. r²SCAN missed 14 measured shifts between two lines of one element in one sample by 0.30 eV on average, or 11% of their mean size (HSE06 by 0.31 eV and PBEsol by 0.29 eV), and by 1.1 at most, and had the right sign in 14 of the 14 of 0.2 eV or more. It missed 4 distances between lines of unlike elements by 0.34 eV on average, or 0.16% (HSE06 by 0.26 eV and PBEsol by 0.53 eV), and by 0.5 at most. That met our own marks. It had no case like this one, with such a species on this sort of substrate, so these values' errors may be larger. On the molecules by which we chose the PAW files, r²SCAN's shifts differed on average from those of all-electron PySCF, whose whole core relaxes, by 0.03 eV for O (2%; 8 molecules; 0.05 eV in the final-state part alone), 0.05 eV for C (1%; 10 molecules; 0.03 eV in the final-state part alone) and 0.18 eV for Si (7%; 6 molecules; 0.11 eV in the final-state part alone). In tests on a few insulators and semiconductors, a line moved by 0.03 eV on average and 0.16 at most with the holes twice as far apart, at the same coverage (21 holes, in PBEsol); by 0.03 eV on average and 0.10 at most with a thicker slab (9 holes, in PBEsol); by 0.01 eV on average and 0.08 at most with a finer k-mesh (15 holes, in PBEsol); by 0.03 eV on average and 0.13 at most with a cutoff of 600 eV and exact projectors (9 holes, in r²SCAN). Between our thin slabs of one compound, the distance of the substrate's own lines from each other varies by up to about 0.4 eV (0.7 in SrTiO₃). No shift of a surface species from a free molecule was checked against measurements, and such a one also has the error of the face's vacuum level. The lines are for this coverage, and include the field of the species in the other cells. In three PBEsol tests outside metals, a quarter of the coverage moved a line by 0.14 to 0.37 eV, or 14 to 27% of the species' change to the vacuum level. A line also depends on its structure: bonds 0.02 Å shorter moved one molecule's Hf 4f by 0.22 eV.", "substrate": {"about": "Its own lines are of a hole on one atom near the clean slab's middle, which is only 5 Å under its outermost atoms, moved by their initial-state shifts to the mean of that element's atoms there.", "binding_energy_eV": {"Si 2p3/2": {"r²SCAN": 108.69, "HSE06": 108.74, "PBEsol": 108.44}, "O 1s": {"r²SCAN": 538.0, "HSE06": 537.98, "PBEsol": 537.98}}, "electronic_permittivity_in_the_slab's_middle_in_r²SCAN": 2.4, "change_of_the_vacuum_level_from_the_clean_face's_in_r²SCAN_eV": -0.15}, "lines": [{"line": "O 1s", "atom": "O1", "which_is": "O in CH2O, bonded to C, and to Si of the surface", "atoms_like_it_with_itself": 1, "bond_lengths_ang": {"C": [1.44], "surface Si": [1.64]}, "hydrogen_bonds": ["accepted from O, 1.70 Å from the H"], "height_over_the_clean_face's_outermost_heavy_atom_ang": 0.2, "binding_energy_eV": {"r²SCAN": 538.25, "HSE06": 538.26, "PBEsol": 538.3}, "shifts": [{"from": "the substrate's own line", "eV": {"r²SCAN": 0.24, "HSE06": 0.28, "PBEsol": 0.32}, "initial-state_part_in_r²SCAN_eV": 0.2, "final-state_part_in_r²SCAN_eV": 0.04}, {"from": "free HCHO's O bonded to C", "eV": {"r²SCAN": -1.2, "HSE06": -1.17, "PBEsol": -1.3}, "initial-state_part_in_r²SCAN_eV": 0.49, "final-state_part_in_r²SCAN_eV": -1.69}], "in_r²SCAN": {"bader_charge_without_and_with_the_hole_e": [-1.39, -0.79], "species'_gain_of_bader_electrons_with_the_hole": 0.29, "correction_for_the_hole's_images_already_included_eV": 2.4}}, {"line": "C 1s", "atom": "C2", "which_is": "C in CH2O, bonded to 2 H and O, and to O of the surface", "atoms_like_it_with_itself": 1, "bond_lengths_ang": {"H": [1.09, 1.09], "O": [1.44], "surface O": [1.38]}, "height_over_the_clean_face's_outermost_heavy_atom_ang": 1.3, "binding_energy_eV": {"r²SCAN": 293.85, "HSE06": 293.93, "PBEsol": 293.72}, "shifts": [{"from": "free HCHO's C bonded to 2 H and O", "eV": {"r²SCAN": -0.79, "HSE06": -0.74, "PBEsol": -0.86}, "initial-state_part_in_r²SCAN_eV": 0.7, "final-state_part_in_r²SCAN_eV": -1.49}], "in_r²SCAN": {"bader_charge_without_and_with_the_hole_e": [1.08, -0.03], "species'_gain_of_bader_electrons_with_the_hole": 0.69, "correction_for_the_hole's_images_already_included_eV": 2.51}}, {"line": "Si 2p3/2", "atom": "Si3", "which_is": "surface Si bonded to 3 O, and to O of the species", "atoms_like_it_with_itself": 1, "bond_lengths_ang": {"O": [1.61, 1.62, 1.62], "species O": [1.64]}, "height_over_the_clean_face's_outermost_heavy_atom_ang": -1.0, "binding_energy_eV": {"r²SCAN": 108.64, "HSE06": 108.69, "PBEsol": 108.41}, "shifts": [{"from": "the substrate's own line", "eV": {"r²SCAN": -0.05, "HSE06": -0.04, "PBEsol": -0.03}, "initial-state_part_in_r²SCAN_eV": -0.15, "final-state_part_in_r²SCAN_eV": 0.1}], "in_r²SCAN": {"bader_charge_without_and_with_the_hole_e": [3.22, 3.47], "correction_for_the_hole's_images_already_included_eV": 2.29}}, {"line": "O 1s", "atom": "O4", "which_is": "surface O bonded to H, and to C of the species", "atoms_like_it_with_itself": 1, "bond_lengths_ang": {"H": [0.98], "species C": [1.38]}, "hydrogen_bonds": ["donated to O, 1.81 Å from the H"], "height_over_the_clean_face's_outermost_heavy_atom_ang": 1.0, "binding_energy_eV": {"r²SCAN": 538.5, "HSE06": 538.5, "PBEsol": 538.48}, "shifts": [{"from": "the substrate's own line", "eV": {"r²SCAN": 0.49, "HSE06": 0.52, "PBEsol": 0.5}, "initial-state_part_in_r²SCAN_eV": -0.11, "final-state_part_in_r²SCAN_eV": 0.6}], "in_r²SCAN": {"bader_charge_without_and_with_the_hole_e": [-1.25, -0.74], "correction_for_the_hole's_images_already_included_eV": 2.47}}], "agreement_of_the_functionals": {"shifts_whose_sign_they_agree_on": 4, "shifts_whose_sign_they_disagree_on": 0, "other_shifts_within_0.1_eV_of_zero_in_one_or_more": 1, "their_mean_span": "0.08 eV, or 14% of the shifts' mean size"}, "clean_face's_top_atoms'_binding_energies_in_r²SCAN_eV": ["O bonded to H and Si, 0.3 Å deep: 538.32", "Si bonded to 4 O, 1.0 Å deep: 108.69", "O bonded to 2 Si, 1.5 Å deep: 538.17", "O bonded to 2 Si, 2.3 Å deep: 538.12", "Si bonded to 4 O, 2.8 Å deep: 108.73"], "structure": {"about": "In Å, with z along the outward normal. The atoms with lines are numbered, and the rest of the species and the slab's nearest atoms follow.", "cell_ang": [[12.878, 0.0, 0.0], [-6.439, 11.153, 0.0], [0.0, 0.0, 22.0]], "atoms": ["O1 0.00 0.00 0.00", "C2 -0.63 -0.54 1.18", "Si3 0.67 -1.00 -1.12", "O4 -1.34 -1.68 0.88", "H 0.15 -0.81 1.89", "H -1.26 0.27 1.57", "H -2.16 -1.40 0.42", "O 1.89 -0.14 -1.74", "O -0.39 -1.30 -2.31", "O 1.41 -2.27 -0.45", "H 0.11 1.68 -0.23", "H 0.96 -3.12 -0.24", "O 0.44 2.59 -0.42", "O -3.60 -0.71 -0.44", "H 3.31 -1.91 -0.16", "H -4.06 -1.57 -0.40", "Si 2.27 0.76 -3.02", "O -1.91 -3.28 -1.65", "Si -1.42 -2.40 -2.91", "O -4.12 -3.34 -0.18", "O 0.94 1.45 -3.62", "O -2.81 1.43 -1.65"]}, "run_times": ["the ground state of a slab in VASP, in PBEsol and then r²SCAN and then HSE06, with its answer to a field (151 atoms): 1,827 s on 16 vCPUs (AMD EPYC).", "a core hole of a slab in VASP, in PBEsol and then r²SCAN and then HSE06, 4 runs (151 atoms): 1,107 to 1,314 s each on 16 vCPUs (AMD EPYC, Intel Xeon)."]}